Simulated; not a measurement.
{"what": "Modifying a surface, as before an etch: added S, on bare Mo(110)", "coverage": "12 S atoms in the cell, which is 14.3 per nm², or 1 for each (1×1) cell of the unreconstructed face", "series": "The coverage changes, through 1, 3, 4, 6, 9 and 12 in the cell.", "method": "Plane-wave PAW DFT in our DFT code, with a smooth cutoff centred on 570 eV, a shifted 4×4 mesh, a dipole correction, and Gaussian smearing of 0.2 eV, extrapolated to zero. Slabs and gases were relaxed in r²SCAN+rVV10. RPBE and rev-vdW-DF2 are single points on the r²SCAN+rVV10 structures and lattice, and of those only rev-vdW-DF2 has dispersion. The cell keeps the untreated lattice, so a modified layer can be strained. Energies have no zero-point, thermal or spin–orbit terms, and none is a barrier. Each slab's energy had a search for lower electronic states, spin-polarised ones included. Each gas is the lowest of a few shapes, in each functional's own lowest spin, which needn't be the measured ground state.", "starting_surface": "Mo₆₀, over 83.9 Å². The slab was cut from the bulk crystal, with 5 atomic layers. The lowest 2 are held at the bulk's places.", "search": "Basin hopping with short anneals, on the learned potentials PET-MAD-XS and PET-MAD-S (1.6), which have no spin, tried 24,232 structures, with the added atoms on the surface, in its bonds and beneath it. From the lowest, 200 more were tried on another learned potential. The lowest structures on like materials and at a lower coverage (repeated at other sites) were also tried here, first on a learned potential. The surface's own atoms could move, but none was added or lost. A structure didn't count if a molecule had come off, if two like added atoms had bonded, if one lay among the held atoms, or if it stood over 6 Å above the starting top. DFT calculated 19 of them and relaxed 13, with PET-MAD-S choosing the optimiser's steps. DFT ranked them without spin, apart from the few that had a search for lower states, and then tried 17 of the others again with spin. The lowest in this cell needn't be the real surface's form, nor one that it can reach.", "known_errors": "This kind's check against measurements passed for structures, and missed for energies and levels. In r²SCAN+rVV10, 25 bond lengths of adatoms on metals, Si and Ge were off by a mean 1.3% (0.03 Å), and the commonest site was right in all 30 layers, though for I on Ni(100) the lowest structure was a rebuilt one, and not the measured overlayer. It overbound H, O, Cl and I on metals by a mean 12% of the bond to the free atom (0.41 eV in 14 cases, against a mark of 8%), and by 28% in the four with a halogen. On those 14, rev-vdW-DF2 erred by 12% and RPBE by 5%. They take the lowest calculated coverage, which can be below the measured one. In r²SCAN+rVV10, eight changes of a work function, ionisation energy or electron affinity were off by a mean 38% (0.51 eV, against a mark of 25%), and 11 of 12 measured signs were right. The largest error was 87% (2.6 eV), for O on diamond, where the search found a rebuilt layer that the real surface needn't have. Against nine measured enthalpies of reactions among main-group gases, the bare electronic energies were off by a mean 2% (0.16 eV) in r²SCAN+rVV10, 8% in RPBE, 5% in rev-vdW-DF2 and 2% in HSE06. Against four of tungsten's fluorides, which also lack spin–orbit coupling, r²SCAN+rVV10 overbound by a mean 7% (0.9 eV). Removal energies haven't been checked against measurements, and aren't etch rates. They can jump by several eV between coverages, with how well the hole heals. Of about 1,600 whose remaining atoms another calculation also reached, a fifth were over 10% lower with the rest in its lowest known form. RPBE's removal energies can be far below the others'. In one test each on Si, TiN and HfO₂, relaxing the slabs in RPBE at its own volume raised them by 1, 5 and 19% (up to 0.65 eV), which closed under a fifth of that difference. A second search, twice as hard and from another seed, ended over 0.05 eV a cell above or below the first in 3 of 78 plain overlayers, and in 33 of 76 rebuilt layers. Those 33 differed by a median 3% of the mean reaction energy (0.04 eV), and four by over 10%. On the same structures and one k-point, VASP differed from our DFT code by a mean 0.7% in both 173 reaction energies (0.01 eV) and 100 removal energies (0.03 eV). Lower structures can still have been missed. A rebuilt layer's shift of levels depends on the structure that its search ended in, which all the methods share. In 76 such layers a second search moved it by a mean 22% (0.24 eV) in r²SCAN+rVV10, and by up to 2 eV, with a change of sign. It moved 78 plain overlayers' shifts by a mean 4%, and seven of those by 0.05 to 0.5 eV. We relaxed two coverages of F on this face again in r²SCAN+rVV10, on a slab with two more free layers. That moved their mean energies from F₂ by under 1%, and their changes of the work function by at most 0.07 eV (3%).", "lowest_structure_in_r²SCAN+rVV10": "Back bonds broken in the cell: 9. Added atoms that lie beneath a neighbour: 4. Atoms other than H, N, O, S and halogens that lie over 1.2 Å from the starting places that they best match: 2 Mo (up to 4.6 Å; 2 lifted by over 1.5 Å, and at most 3.2). New bonds among the surface's own atoms: 1 Mo–Mo.", "reaction_energies_eV (negative is downhill)": [{"reaction": "1/2 S₂(g) → S(surface)", "mean_from_the_starting_surface": {"r²SCAN+rVV10": -2.67, "RPBE": -2.04, "rev-vdW-DF2": -2.59}, "methods_on_its_sign": "they agree", "mean_from_9_to_12_in_the_cell": {"r²SCAN+rVV10": -0.99, "RPBE": -0.62, "rev-vdW-DF2": -1.05}}, {"reaction": "S(g) → S(surface)", "mean_from_the_starting_surface": {"r²SCAN+rVV10": -5.09, "RPBE": -4.38, "rev-vdW-DF2": -5.06}, "methods_on_its_sign": "they agree"}, {"reaction": "H₂S(g) → S(surface) + H₂(g)", "mean_from_the_starting_surface": {"r²SCAN+rVV10": -1.85, "RPBE": -1.28, "rev-vdW-DF2": -1.83}, "methods_on_its_sign": "they agree"}], "taking_off_an_atom": {"about": "The energy to take one atom of the surface into the gas, alone or with ligands from within 5 Å. PET-MAD-S ranked up to 12 unlike atoms that have enough within that reach, mostly with only their own and the nearest others, and DFT relaxed what the easiest of those left behind. That had no further search, so each value is an upper bound on its reaction's energy in this cell. A lone atom was taken from a modified site. Bonds and moves are net changes, since a like atom can drop into the hole. Only these products were tried.", "from_this_surface": [{"leaves_as": "MoS(g)", "its_unpaired_electrons_in_r²SCAN+rVV10": 4, "energy_eV": {"r²SCAN+rVV10": 6.01, "RPBE": 5.04, "rev-vdW-DF2": 6.28}, "methods_on_the_sign": "they agree", "bonds_cut": {"Mo–Mo": 2, "Mo–S": 3}, "its_ligands": "It had 1 of its 1 ligand already.", "atoms_tried": 12, "largest_move_of_the_rest_Å": 0.27}], "from_the_starting_surface": [{"leaves_as": "Mo(g)", "its_unpaired_electrons_in_r²SCAN+rVV10": 6, "energy_eV": {"r²SCAN+rVV10": 7.62, "RPBE": 7.07, "rev-vdW-DF2": 8.24}, "methods_on_the_sign": "they agree", "bonds_cut": {"Mo–Mo": 6}, "atoms_tried": 1, "largest_move_of_the_rest_Å": 0.08}]}, "the_modified_layer": {"about": "All in r²SCAN+rVV10, as means over each group. For the surface's own atoms, two numbers are the values before and after the modification. Bonds are judged by distance. A back bond joins two of the starting surface's atoms, other than H and terminal groups, and counts as broken once it's 25% longer or another atom has gone into it. ICOHP (more negative for a stronger covalent bond, and not a bond energy) and the bond order ICOBI come from our DFT code's own, still provisional projection, and compare only between bonds of the same elements. Bader's charges are left out where their basins are in doubt. Löwdin's depend on the projection, and show only trends.", "added_atoms": [{"atoms": "3 S, bonded to 4 Mo", "height_over_those_Å": 1.38, "Bader_charge_e": -0.75, "Löwdin_charge_e": -0.2, "S–Mo": {"length_Å": 2.485, "range_Å": [2.36, 2.66], "ICOHP_eV": -2.66, "ICOBI": 0.46}}, {"atoms": "3 S, bonded to 3 Mo", "height_over_those_Å": 1.61, "Bader_charge_e": -0.68, "Löwdin_charge_e": -0.18, "S–Mo": {"length_Å": 2.405, "range_Å": [2.35, 2.57], "ICOHP_eV": -3.3, "ICOBI": 0.6}}, {"atoms": "2 S, bonded to 7 Mo, with at least one of those over 0.6 Å above it", "height_over_those_Å": 0.27, "Bader_charge_e": -1.08, "Löwdin_charge_e": 0.11, "S–Mo": {"length_Å": 2.476, "range_Å": [2.31, 2.7], "ICOHP_eV": -2.37, "ICOBI": 0.32}}, {"atoms": "2 S, bonded to 4 Mo, with at least one of those over 0.6 Å above it", "height_over_those_Å": 0.89, "Bader_charge_e": -0.8, "Löwdin_charge_e": -0.11, "S–Mo": {"length_Å": 2.417, "range_Å": [2.29, 2.62], "ICOHP_eV": -3.06, "ICOBI": 0.5}}, {"atoms": "1 S, bonded to 1 Mo", "height_over_those_Å": 1.44, "Bader_charge_e": -0.51, "Löwdin_charge_e": -0.22, "S–Mo": {"length_Å": 2.124, "ICOHP_eV": -7.17, "ICOBI": 1.77}}, {"atoms": "1 S, bonded to 2 Mo", "height_over_those_Å": 1.58, "Bader_charge_e": -0.64, "Löwdin_charge_e": -0.21, "S–Mo": {"length_Å": 2.318, "range_Å": [2.2, 2.43], "ICOHP_eV": -4.61, "ICOBI": 0.95}}], "lowest_and_highest_added_atom_over_the_starting_top_Å": [-0.49, 4.63], "mean_distance_to_the_nearest_like_added_atom_Å": {"S": 2.97}, "the_surface's_atoms": [{"atoms": "6 Mo, bonded to 1 S of the added atoms", "rise_Å": -0.03, "Bader_charge_e": [0.07, 0.13], "change_of_Löwdin_charge_e": -0.03, "back_bonds_an_atom": {"before": 8.0, "kept": 7.3, "broken": 0.7, "new": {"Mo": 0.2}}, "kept_back_bonds": {"to": "Mo", "length_Å": [2.71, 2.754], "ICOHP_eV": [-2.03, -1.9], "ICOBI": [0.499, 0.458]}}, {"atoms": "2 Mo, bonded to 2 S of the added atoms", "rise_Å": 0.08, "Bader_charge_e": [-0.07, 0.38], "change_of_Löwdin_charge_e": 0.17, "back_bonds_an_atom": {"before": 6.0, "kept": 6.0, "new": {"Mo": 0.5}}, "kept_back_bonds": {"to": "Mo", "length_Å": [2.695, 2.738], "ICOHP_eV": [-2.27, -1.99], "ICOBI": [0.627, 0.516]}}, {"atoms": "5 Mo, bonded to 3 S of the added atoms", "rise_Å": 0.12, "Bader_charge_e": [-0.07, 0.57], "change_of_Löwdin_charge_e": 0.18, "back_bonds_an_atom": {"before": 6.0, "kept": 5.4, "broken": 0.6, "new": {"Mo": 1.0}}, "kept_back_bonds": {"to": "Mo", "length_Å": [2.692, 2.824], "ICOHP_eV": [-2.27, -1.7], "ICOBI": [0.63, 0.437]}}, {"atoms": "3 Mo, bonded to 4 S of the added atoms", "rise_Å": 0.22, "Bader_charge_e": [-0.07, 0.72], "change_of_Löwdin_charge_e": 0.22, "back_bonds_an_atom": {"before": 6.0, "kept": 5.3, "broken": 0.7, "new": {"Mo": 1.0}}, "kept_back_bonds": {"to": "Mo", "length_Å": [2.692, 2.875], "ICOHP_eV": [-2.27, -1.54], "ICOBI": [0.63, 0.392]}}, {"atoms": "1 lifted Mo, bonded to 4 S of the added atoms", "rise_Å": 3.19, "Bader_charge_e": [-0.07, 1.44], "change_of_Löwdin_charge_e": 0.6, "back_bonds_an_atom": {"before": 6.0, "kept": 0.0, "broken": 6.0, "new": {"Mo": 2.0}}}, {"atoms": "1 lifted Mo, bonded to 5 S of the added atoms", "rise_Å": 1.63, "Bader_charge_e": [-0.07, 0.94], "change_of_Löwdin_charge_e": 0.28, "back_bonds_an_atom": {"before": 6.0, "kept": 3.0, "broken": 3.0, "new": {"Mo": 2.0}}, "kept_back_bonds": {"to": "Mo", "length_Å": [2.723, 2.824], "ICOHP_eV": [-2.23, -1.56], "ICOBI": [0.604, 0.45]}}], "broken_back_bonds_in_the_cell": 9}, "levels_eV": {"work_function_before_and_after": {"r²SCAN+rVV10": [4.66, 5.49], "RPBE": [4.38, 5.25], "rev-vdW-DF2": [4.78, 5.5]}, "its_change": {"r²SCAN+rVV10": 0.83, "RPBE": 0.87, "rev-vdW-DF2": 0.72}}, "other_structures": {"others_that_r²SCAN+rVV10_relaxed_to_within_0.01_to_0.2_eV_a_cell": 5, "some_with_other_sites_or_bonds (which needn't be the next lowest)": [{"r²SCAN+rVV10_energy_above_this_one_eV_a_cell": 3.86, "added_atoms": "12 S bonded to 3 Mo. Broken bonds of the surface's own: 0."}]}, "structure": {"about": "Relaxed in r²SCAN+rVV10, in Cartesian Å, and without its 36 deepest atoms.", "cell": [[10.428, 0.0, 0.0], [-3.792, 8.044, 0.0], [0.0, 0.0, 28.0]], "added": ["S 0.58 1.82 15.43", "S -1.00 7.00 14.79", "S 0.99 4.71 12.78", "S -2.25 4.87 12.71", "S 2.74 2.15 12.69", "S 5.23 0.18 12.66", "S 8.01 1.81 12.65", "S 5.35 3.48 12.59", "S 6.65 7.94 12.50", "S 3.77 6.42 12.47", "S -0.09 7.60 10.38", "S 5.26 7.20 10.31"], "others": ["Mo 1.61 0.64 14.00", "Mo -0.53 6.64 12.44", "Mo 1.90 6.15 11.06", "Mo 7.14 3.34 11.04", "Mo 1.70 0.76 11.03", "Mo 4.43 1.92 11.02", "Mo 7.01 0.40 10.99", "Mo -0.60 4.52 10.91", "Mo 7.44 6.18 10.88", "Mo 9.55 1.75 10.88", "Mo 1.85 3.41 10.86", "Mo 4.71 4.86 10.81", "Mo 3.32 4.05 8.75", "Mo 5.70 2.66 8.73", "Mo -1.45 6.68 8.71", "Mo 0.51 2.66 8.71", "Mo 5.24 0.01 8.70", "Mo 8.53 3.99 8.68", "Mo 8.06 1.41 8.67", "Mo 6.18 5.29 8.64", "Mo 3.73 6.72 8.64", "Mo 2.84 1.40 8.62", "Mo 0.94 5.32 8.62", "Mo 0.01 0.01 8.62"]}, "run_times": ["r²SCAN+rVV10 relaxation of the starting surface in our DFT code, with other functionals' single points (60 atoms): 2,404 s on 16 vCPUs (AMD EPYC).", "r²SCAN+rVV10 relaxations of a gas in our DFT code, with other functionals' single points, 6 runs (1 to 3 atoms): 29 to 2,656 s each on 8 vCPUs (AMD EPYC, Intel Xeon).", "relaxations with the treatment undone, on the learned potential PET-MAD-S (1.6): 30 s on 32 vCPUs (Intel Xeon).", "r²SCAN+rVV10 relaxations of the surfaces that products leave behind, in our DFT code, with other functionals' single points, 2 runs (59 to 70 atoms): 1,392 to 3,631 s each on 32 vCPUs (AMD EPYC, Intel Xeon).", "basin hopping on the learned potentials PET-MAD-XS and PET-MAD-S (1.6), 2 runs (72 atoms): 1,155 to 1,716 s each on 16 vCPUs (Intel Xeon).", "random changes to structures, with no calculation: 6 s on 4 vCPUs (Intel Xeon).", "relaxations with a learned potential, and not DFT, 3 runs (72 atoms): 1 to 19 s each on one shared H100.", "r²SCAN+rVV10 relaxations of a coverage's candidates in our DFT code, with other functionals' single points, 2 runs (72 atoms): 4,730 to 7,530 s each on 32 vCPUs (AMD EPYC, Intel Xeon).", "a look for atoms to remove, on the learned potential PET-MAD-S (1.6): 42 s on 32 vCPUs (AMD EPYC 9755)."]}